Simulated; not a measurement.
{"formula": "Y4Mg3Au", "space_group": "P4/mmm", "property": "electric field gradients and quadrupole couplings", "method": {"name": "r²SCAN", "program": "dft", "known_error": "These runs use the DFT code's usual PAW data, as the ground state did."}, "notes": ["The gradients are for atoms at rest. Vzz is the tensor's principal value of largest size. A coupling is the size of eQVzz/h, for the isotope's tabulated quadrupole moment Q (Stone, IAEA, INDC(NDS)-0833, 2021). A site's number counts its element's sites in the structure's order.", "Spin–orbit coupling is left out, which can move the gradients at and beside Au. In our tests it moved some heavy elements' by next to nothing, and Bi's in Bi₂Se₃ by over half.", "The gradients are those of the magnetic state, whose order, uneven filling of the orbitals or slight distortion can give a site a gradient or an asymmetry that the structure's symmetry forbids. Where it makes a site's atoms differ, the largest is given. An NQR line leaves out the hyperfine field of that order, which would split it."], "caution": "Some of these results are doubtful; see the notes after them.", "values": {"sites": {"Y1": {"Vzz_1e21_V_per_m2": -0.28, "asymmetry": 0.0}, "Y2": {"Vzz_1e21_V_per_m2": 1.31, "asymmetry": 0.0}, "Mg1": {"Vzz_1e21_V_per_m2": -0.09, "asymmetry": 0.0, "isotope": "25Mg", "quadrupole_coupling_size_MHz": 0.436, "highest_NQR_line_MHz": 0.131}, "Mg2": {"Vzz_1e21_V_per_m2": 0.4, "asymmetry": 0.0, "isotope": "25Mg", "quadrupole_coupling_size_MHz": 1.94, "highest_NQR_line_MHz": 0.582}, "Au": {"Vzz_1e21_V_per_m2": -13.2, "asymmetry": 0.0, "Vzz_axis": "along c", "isotope": "197Au", "quadrupole_coupling_size_MHz": 175, "highest_NQR_line_MHz": 87.6}}}, "structure": {"cell": {"a": 3.713, "c": 15.29}, "sites": [["Y", "2g", 0, 0, 0.1307], ["Y", "2g", 0, 0, 0.3894], ["Mg", "1c", 0.5, 0.5, 0], ["Mg", "2h", 0.5, 0.5, 0.2566], ["Au", "1d", 0.5, 0.5, 0.5]], "relaxed_in": "r²SCAN", "starting_structure": "a calculated one from the Alexandria database"}, "ground_state": {"method": "r²SCAN", "program": "dft", "energy_above_hull_meV_per_atom": 27, "magnetic_order": "ferromagnetic", "kind_of_order_is_decided_in_this_method": false}, "notes_on_the_results": {"notes": ["By Löwdin's projections in the DFT code, Au's d orbitals hold 9.59 electrons, and dxy + dx²−y² − (dxz + dyz)/2 − dz² is 0.00, with z along the axis of Vzz. These counts move charge from anions to cations, so they compare only between sites with like neighbours, and to about 0.03 electron. A positive imbalance makes Vzz more positive, but uneven p orbitals, which aren't counted, often outweigh it.", "The gradient at Au is less sure than the known error says. Those of linear gold(I) were 11 to 38% too small, and those of square-planar gold(III) up to 1.9 mm/s off, most of all where the measured one is near zero.", "At Y1, Y2, Mg1 and Mg2, a coarser mesh of k-points may change the gradient by up to a quarter, or by 0.04 × 10²¹ V/m² where it is small.", "The remaining notes are on the crystal's structure and ground state.", "The magnetic order is undecided, since a rougher run with opposed spins, which are slight within the atomic spheres, ended near or below parallel spins and wasn't followed up. DFT often gives a metal weak moments that the real one lacks, so this one's may not be real."]}, "run_times": {"this_property": ["r²SCAN single point with electric field gradients (8 atoms, 1,936 k-points, spin-polarised): 1.9 min on 4 vCPUs (Intel Xeon).", "r²SCAN single point with electric field gradients on a coarser k-mesh as a check (8 atoms, 864 k-points, spin-polarised): 2.4 min on 4 vCPUs (Intel Xeon).", "r²SCAN single point (8 atoms, 400 k-points, spin-polarised): 87 s on 4 vCPUs (AMD EPYC).", "Together these used 23 vCPU-minutes."]}}